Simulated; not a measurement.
{"material": "amorphous Al₀.₉Si₀.₁O₁.₁₃N₀.₂₈ on GaN", "family": "amorphous insulators on GaN and silicon carbide", "design": {"channel": "GaN", "host": "Al", "guest": "Si", "share": 0.1, "nitrogen": 0.2}, "what": "band alignment of amorphous Al₀.₉Si₀.₁O₁.₁₃N₀.₂₈ on GaN(0001)", "method": "The line-up is the mean of 10 stacks in r²SCAN, and the insulator's edges are the median of 6 vibrating cells in dielectric-dependent PBE0. All were quenched with the learned potential PET-MAD. The channel's edges are HSE06's, with spin–orbit coupling. The code is our DFT code, but for the channel's lattice and spin–orbit shift and the permittivity, which are VASP's. The interfaces are abrupt, with no interlayer. A stack has a gap if r²SCAN gives it over 0.3 eV at its one k-point. The others are averaged in, and the barriers are unsound if they are the majority. The optical permittivity is from r²SCAN in VASP.", "check_against_measurements": {"summary": "Barriers for holes were compared with 18 photoemission values from three groups, mostly of simple oxides on GaN. A change of insulator within one group's values was 0.63 eV off, against 1.03 eV for predicting no change, but among the metal oxides alone it was hardly better than predicting no change. Barriers for electrons failed the same check (1.6 eV off, no better than no change), and oxynitrides, the interface's own dipole and the other properties are unchecked.", "properties": {"barrier for holes": {"bar": "missed, with an error in a change of 0.63 eV, where 0.5 was allowed and predicting no change gives 1.03", "least_change_taken_as_resolved": "0.65 eV"}}, "failed": {"barrier for electrons": "an error in a change of 1.63 eV, against a bar of 0.50 and 1.60 for predicting no change"}}, "known_limit": "Against 12 measured cases on GaN and SiC, ten of this method's conduction edges were within about 0.8 eV, as often high as low. MgO's was about 3 eV too low, and that of an oxide of Al and Ti 1.5 eV too high. So a change in the barrier for electrons between insulators was no better than predicting none.", "caveats": ["By our own rule, a cell is partly crystallised if its cations' strongest Bragg peak is over half a perfect crystal's. Glassy ones have 0.15 to 0.4 of it, and some lie between.", "The hybrid's gaps of these glasses can miss those of real films by about 2 eV either way. Silica's is 9.9 eV against a measured 8.9 (Afanas'ev and Stesmans, 2000), and MgO's barriers on GaN are 2.3 eV for holes and 0.1 for electrons, against a measured 1.2 and 2.8 (Supardan and colleagues, 2019)."], "against_photoemission": "This very pair wasn't compared. In the check's Al₂O₃ on GaN, the insulator's conduction edge over the channel's valence edge is 0.13 eV above the median of 3 series of measurements (whose values span 0.8 eV), and the barrier for holes is within 0.1 eV of the median of 2 series of measurements (whose values span 0.8 eV). Nitrogen moves the valence edge, and this design may miss by another amount.", "percent_of_stacks_with_a_gap": 90.0, "channel_gap_ev": 3.154, "values": {"electron_barrier_ev": 2.306, "hole_barrier_ev": 0.621, "insulator_gap_ev": 6.08}, "standard_errors_of_sampling": {"electron_barrier_ev": 0.165, "hole_barrier_ev": 0.176, "insulator_gap_ev": 0.12}, "partly_crystallised_but_counted_with_the_rest": {"stacks": "0 of 10", "cells_of_the_glass": "0 of 6"}, "definitions": "The barrier for holes is the channel's valence edge less the insulator's, and that for electrons is the insulator's conduction edge less the channel's. By our own rule, the glass's valence edge passes over one filled level for every 20 anions, which in oxides usually puts it 0.2 to 0.7 eV under the highest, and with nitrogen can put it further. Its conduction edge passes over up to as many empty levels that are spread over fewer than ten atoms.", "run_times": ["r²SCAN and HSE06 on the channel's crystal in our DFT code (4 atoms): 11 s on 16 vCPUs (Intel Xeon).", "melt, quench and vibrations of the glass with PET-MAD, 6 runs (125 atoms): 1,931 to 3,127 s each on 4 vCPUs (AMD EPYC).", "r²SCAN relaxation of the glass in our DFT code, 6 runs (125 atoms): 85 to 412 s each on 16 vCPUs (AMD EPYC, Intel Xeon).", "levels of the glass in our DFT code, once with HSE06 and twice with dielectric-dependent PBE0, 6 runs (125 atoms): 119 to 422 s each on 16 vCPUs (AMD EPYC, Intel Xeon).", "melt and quench of the insulator on the channel with PET-MAD, 10 runs (316 atoms): 1,594 to 2,667 s each on 16 vCPUs (AMD EPYC).", "r²SCAN relaxation of the stack in our DFT code, 10 runs (406 atoms): 342 to 750 s each on 16 vCPUs (AMD EPYC, Intel Xeon)."]}